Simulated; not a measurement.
{"formula": "LiLa2HO3", "space_group": "Immm", "property": "electric field gradients and quadrupole couplings", "method": {"name": "r²SCAN", "program": "dft", "known_error": "In our tests on 74 crystals, 83 quadrupole couplings of various elements lay typically 10% from the measured ones, and within 25% four times in five, though small ones can be far off."}, "notes": ["The gradients are for atoms at rest. Vzz is the tensor's principal value of largest size. A coupling is the size of eQVzz/h, for the isotope's tabulated quadrupole moment Q (Stone, IAEA, INDC(NDS)-0833, 2021). A site's number counts its element's sites in the structure's order.", "Our tests had no ²H. Where water or a CH₃, NH₃ or NH₄ group turns, a measured coupling is an average, and can be far smaller.", "The remaining notes are on the crystal's structure and ground state.", "The gap in r²SCAN is typically 20 to 30% too narrow, by our tests."], "caution": "Some of these results are doubtful; see the notes after them.", "structure": {"cell": {"a": 3.569, "b": 3.77, "c": 12.906}, "sites": [["Li", "2a", 0, 0, 0], ["La", "4i", 0, 0, 0.3636], ["O", "2d", 0.5, 0, 0.5], ["O", "4i", 0, 0, 0.1768], ["H", "2b", 0, 0.5, 0.5]], "relaxed_in": "r²SCAN", "starting_structure": "a calculated one from the Materials Project"}, "values": {"sites": {"Li": {"Vzz_1e21_V_per_m2": -0.29, "asymmetry": 0.41, "isotope": "7Li", "quadrupole_coupling_size_MHz": 0.283, "highest_NQR_line_MHz": 0.145}, "La": {"Vzz_1e21_V_per_m2": -10.6, "asymmetry": 0.9, "Vzz_axis": "along c (towards a neighbouring O)", "isotope": "139La", "quadrupole_coupling_size_MHz": 52.6, "highest_NQR_line_MHz": 10.3}, "O1": {"Vzz_1e21_V_per_m2": -2.93, "asymmetry": 0.11, "isotope": "17O", "quadrupole_coupling_size_MHz": 1.81, "highest_NQR_line_MHz": 0.542}, "O2": {"Vzz_1e21_V_per_m2": -1.97, "asymmetry": 0.06, "isotope": "17O", "quadrupole_coupling_size_MHz": 1.22, "highest_NQR_line_MHz": 0.365}, "H": {"Vzz_1e21_V_per_m2": 0.2, "asymmetry": 0.16, "isotope": "2H", "quadrupole_coupling_size_MHz": 0.014, "highest_NQR_line_MHz": 0.011}}}, "ground_state": {"method": "r²SCAN", "program": "dft", "energy_above_hull_meV_per_atom": 0, "magnetic_order": "none"}, "notes_on_the_results": {"notes": ["Where the asymmetry is near 1, Vzz's sign and axis say little."]}, "run_times": {"this_property": ["r²SCAN single point with electric field gradients (7 atoms, 480 k-points): 7 s on 4 vCPUs (AMD EPYC)."]}}